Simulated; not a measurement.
{"material": "amorphous Si₀.₈Zn₀.₂O₁.₈ on 4H-SiC", "family": "amorphous insulators on GaN and silicon carbide", "design": {"channel": "4H-SiC", "host": "Si", "guest": "Zn", "share": 0.2, "nitrogen": 0}, "what": "one periodic stack of amorphous Si₀.₈Zn₀.₂O₁.₈ and 4H-SiC(0001), with two interfaces", "formula": "Zn8C120H24O84Si152", "method": "Quenched from the melt with the learned potential PET-MAD, and partly relaxed in r²SCAN with the channel's inner planes held. The barriers use this stack's line-up, HSE06 edges for the channel, and dielectric-dependent PBE0 edges for the vibrating glass. The channel is two mirrored halves, whose backs are capped with hydrogen and face each other across a gap.", "check_against_measurements": {"summary": "Barriers for holes were compared with 18 photoemission values from three groups, mostly of simple oxides on GaN. A change of insulator within one group's values was 0.63 eV off, against 1.03 eV for predicting no change, but among the metal oxides alone it was hardly better than predicting no change. Barriers for electrons failed the same check (1.6 eV off, no better than no change), and oxynitrides, the interface's own dipole and the other properties are unchecked.", "properties": {"barrier for holes": {"bar": "missed, with an error in a change of 0.63 eV, where 0.5 was allowed and predicting no change gives 1.03", "least_change_taken_as_resolved": "0.65 eV"}}, "failed": {"barrier for electrons": "an error in a change of 1.63 eV, against a bar of 0.50 and 1.60 for predicting no change"}}, "known_limit": "Against 12 measured cases on GaN and SiC, ten of this method's conduction edges were within about 0.8 eV, as often high as low. MgO's was about 3 eV too low, and that of an oxide of Al and Ti 1.5 eV too high. So a change in the barrier for electrons between insulators was no better than predicting none.", "caveats": ["By our own rule, a cell is partly crystallised if its cations' strongest Bragg peak is over half a perfect crystal's. Glassy ones have 0.15 to 0.4 of it, and some lie between.", "The hybrid's gaps of these glasses can miss those of real films by about 2 eV either way. Silica's is 9.9 eV against a measured 8.9 (Afanas'ev and Stesmans, 2000), and MgO's barriers on GaN are 2.3 eV for holes and 0.1 for electrons, against a measured 1.2 and 2.8 (Supardan and colleagues, 2019)."], "against_photoemission": "This very pair wasn't compared. In the check's SiO₂ on 4H-SiC, the insulator's conduction edge over the channel's valence edge is 0.13 eV above one group's measured value, and the barrier for holes is 0.88 eV above one group's measured value. This design may miss by another amount.", "quench_ps": 13.8, "partly_crystallised": false, "strongest_bragg_peak_of_the_cations": 0.217, "barriers_ev": {"electrons": 1.558, "holes": 3.586}, "r2scan_gap_at_one_k_point_ev": 2.245, "largest_force_left_ev_angstrom": 0.081, "structure_from_learned_potential": {"lattice_angstrom": [[9.228, 5.328, 0.0], [-9.228, 5.328, 0.0], [0.0, 0.0, 47.267]], "sites_fractional": [["Si", 0.0006, 0.5029, 0.5801], ["Si", 0.1693, 0.8295, 0.581], ["Si", 0.0011, 0.002, 0.5786], ["Si", 0.1696, 0.3363, 0.5787], ["Si", 0.3346, 0.6643, 0.5781], ["Si", 0.3309, 0.1642, 0.5811], ["Si", 0.4999, 0.4998, 0.5781], ["Si", 0.6688, 0.8352, 0.5796], ["Si", 0.5013, 0.0016, 0.579], ["Si", 0.6653, 0.33, 0.5797], ["Si", 0.8332, 0.6724, 0.58], ["Si", 0.8288, 0.1663, 0.5798], ["C", 0.1679, 0.6657, 0.566], ["C", 0.332, 0.9979, 0.5672], ["C", 0.1662, 0.1679, 0.5665], ["C", 0.3338, 0.4993, 0.5644], ["C", 0.5013, 0.8336, 0.5669], ["C", 0.4991, 0.3315, 0.567], ["C", 0.6667, 0.6679, 0.566], ["C", 0.8341, 0.0017, 0.5662], ["C", 0.6663, 0.1668, 0.5647], ["C", 0.8323, 0.5025, 0.5678], ["C", 0.0036, 0.8348, 0.5669], ["C", 0.9993, 0.334, 0.5677], ["Si", 0.1668, 0.6666, 0.5263], ["Si", 0.3328, 0.9995, 0.5269], ["Si", 0.1666, 0.1668, 0.5265], ["Si", 0.3332, 0.4997, 0.5255], ["Si", 0.5005, 0.8335, 0.5265], ["Si", 0.4997, 0.3325, 0.5268], ["Si", 0.6668, 0.6669, 0.5263], ["Si", 0.8333, 0.0004, 0.5263], ["Si", 0.6665, 0.1667, 0.5259], ["Si", 0.8329, 0.5006, 0.527], ["Si", 0.001, 0.8335, 0.5267], ["Si", 0.9997, 0.3335, 0.5269], ["C", 0.1667, 0.5, 0.5133], ["C", 0.3333, 0.8333, 0.5133], ["C", 0.1667, 1.0, 0.5133], ["C", 0.3333, 0.3333, 0.5133], ["C", 0.5, 0.6667, 0.5133], ["C", 0.5, 0.1667, 0.5133], ["C", 0.6667, 0.5, 0.5133], ["C", 0.8333, 0.8333, 0.5133], ["C", 0.6667, 1.0, 0.5133], ["C", 0.8333, 0.3333, 0.5133], ["C", 0.0, 0.6667, 0.5133], ["C", 0.0, 0.1667, 0.5133], ["Si", 0.1667, 0.5, 0.4732], ["Si", 0.3333, 0.8333, 0.4732], ["Si", 0.1667, 1.0, 0.4732], ["Si", 0.3333, 0.3333, 0.4732], ["Si", 0.5, 0.6667, 0.4732], ["Si", 0.5, 0.1667, 0.4732], ["Si", 0.6667, 0.5, 0.4732], ["Si", 0.8333, 0.8333, 0.4732], ["Si", 0.6667, 1.0, 0.4732], ["Si", 0.8333, 0.3333, 0.4732], ["Si", 0.0, 0.6667, 0.4732], ["Si", 0.0, 0.1667, 0.4732], ["C", 0.1667, 0.6667, 0.4599], ["C", 0.3333, 0.0, 0.4599], ["C", 0.1667, 0.1667, 0.4599], ["C", 0.3333, 0.5, 0.4599], ["C", 0.5, 0.8333, 0.4599], ["C", 0.5, 0.3333, 0.4599], ["C", 0.6667, 0.6667, 0.4599], ["C", 0.8333, 0.0, 0.4599], ["C", 0.6667, 0.1667, 0.4599], ["C", 0.8333, 0.5, 0.4599], ["C", 0.0, 0.8333, 0.4599], ["C", 0.0, 0.3333, 0.4599], ["Si", 0.1667, 0.6667, 0.42], ["Si", 0.3333, 0.0, 0.42], ["Si", 0.1667, 0.1667, 0.42], ["Si", 0.3333, 0.5, 0.42], ["Si", 0.5, 0.8333, 0.42], ["Si", 0.5, 0.3333, 0.42], ["Si", 0.6667, 0.6667, 0.42], ["Si", 0.8333, 0.0, 0.42], ["Si", 0.6667, 0.1667, 0.42], ["Si", 0.8333, 0.5, 0.42], ["Si", 0.0, 0.8333, 0.42], ["Si", 0.0, 0.3333, 0.42], ["C", 1.0, 0.5, 0.4068], ["C", 0.1667, 0.8333, 0.4068], ["C", 0.0, 0.0, 0.4068], ["C", 0.1667, 0.3333, 0.4068], ["C", 0.3333, 0.6667, 0.4068], ["C", 0.3333, 0.1667, 0.4068], ["C", 0.5, 0.5, 0.4068], ["C", 0.6667, 0.8333, 0.4068], ["C", 0.5, 1.0, 0.4068], ["C", 0.6667, 0.3333, 0.4068], ["C", 0.8333, 0.6667, 0.4068], ["C", 0.8333, 0.1667, 0.4068], ["Si", 1.0, 0.5, 0.3667], ["Si", 0.1667, 0.8333, 0.3667], ["Si", 0.0, 0.0, 0.3667], ["Si", 0.1667, 0.3333, 0.3667], ["Si", 0.3333, 0.6667, 0.3667], ["Si", 0.3333, 0.1667, 0.3667], ["Si", 0.5, 0.5, 0.3667], ["Si", 0.6667, 0.8333, 0.3667], ["Si", 0.5, 1.0, 0.3667], ["Si", 0.6667, 0.3333, 0.3667], ["Si", 0.8333, 0.6667, 0.3667], ["Si", 0.8333, 0.1667, 0.3667], ["C", 0.1667, 0.6667, 0.3534], ["C", 0.3333, 0.0, 0.3534], ["C", 0.1667, 0.1667, 0.3534], ["C", 0.3333, 0.5, 0.3534], ["C", 0.5, 0.8333, 0.3534], ["C", 0.5, 0.3333, 0.3534], ["C", 0.6667, 0.6667, 0.3534], ["C", 0.8333, 0.0, 0.3534], ["C", 0.6667, 0.1667, 0.3534], ["C", 0.8333, 0.5, 0.3534], ["C", 0.0, 0.8333, 0.3534], ["C", 0.0, 0.3333, 0.3534], ["H", 0.1667, 0.6667, 0.3307], ["H", 0.3333, 0.0, 0.3307], ["H", 0.1667, 0.1667, 0.3307], ["H", 0.3333, 0.5, 0.3307], ["H", 0.5, 0.8333, 0.3307], ["H", 0.5, 0.3333, 0.3307], ["H", 0.6667, 0.6667, 0.3307], ["H", 0.8333, 0.0, 0.3307], ["H", 0.6667, 0.1667, 0.3307], ["H", 0.8333, 0.5, 0.3307], ["H", 0.0, 0.8333, 0.3307], ["H", 0.0, 0.3333, 0.3307], ["Si", 0.9988, 0.5074, 0.9999], ["Si", 0.1699, 0.8407, 1.0], ["Si", 0.0004, 0.0085, 0.0007], ["Si", 0.1703, 0.343, 0.9991], ["Si", 0.3339, 0.6721, 0.0027], ["Si", 0.3348, 0.1718, 0.9982], ["Si", 0.4995, 0.5065, 1.0], ["Si", 0.6698, 0.842, 0.0005], ["Si", 0.4898, 0.9934, 0.9981], ["Si", 0.6636, 0.337, 0.9979], ["Si", 0.8369, 0.6772, 0.9979], ["Si", 0.8317, 0.1707, 0.0016], ["C", 0.1664, 0.6717, 0.0138], ["C", 0.3338, 0.005, 0.0134], ["C", 0.1686, 0.1745, 0.0123], ["C", 0.3337, 0.5048, 0.0144], ["C", 0.5012, 0.8369, 0.0138], ["C", 0.5004, 0.3396, 0.0125], ["C", 0.6684, 0.6727, 0.0122], ["C", 0.834, 0.0057, 0.015], ["C", 0.6609, 0.1665, 0.0116], ["C", 0.8312, 0.5054, 0.0121], ["C", 0.0027, 0.8405, 0.0126], ["C", 0.0007, 0.3391, 0.0125], ["Si", 0.1662, 0.6674, 0.0536], ["Si", 0.3337, 0.0012, 0.053], ["Si", 0.1673, 0.1683, 0.0527], ["Si", 0.3333, 0.5002, 0.0538], ["Si", 0.5006, 0.8345, 0.0536], ["Si", 0.5003, 0.3344, 0.0526], ["Si", 0.6672, 0.6674, 0.0528], ["Si", 0.8333, 0.0008, 0.054], ["Si", 0.6646, 0.1661, 0.0525], ["Si", 0.8325, 0.5011, 0.0525], ["Si", 0.0005, 0.8344, 0.0529], ["Si", 0.0005, 0.3343, 0.053], ["C", 0.1667, 0.5, 0.0665], ["C", 0.3333, 0.8333, 0.0665], ["C", 0.1667, 1.0, 0.0665], ["C", 0.3333, 0.3333, 0.0665], ["C", 0.5, 0.6667, 0.0665], ["C", 0.5, 0.1667, 0.0665], ["C", 0.6667, 0.5, 0.0665], ["C", 0.8333, 0.8333, 0.0665], ["C", 0.6667, 1.0, 0.0665], ["C", 0.8333, 0.3333, 0.0665], ["C", 0.0, 0.6667, 0.0665], ["C", 0.0, 0.1667, 0.0665], ["Si", 0.1667, 0.5, 0.1065], ["Si", 0.3333, 0.8333, 0.1065], ["Si", 0.1667, 1.0, 0.1065], ["Si", 0.3333, 0.3333, 0.1065], ["Si", 0.5, 0.6667, 0.1065], ["Si", 0.5, 0.1667, 0.1065], ["Si", 0.6667, 0.5, 0.1065], ["Si", 0.8333, 0.8333, 0.1065], ["Si", 0.6667, 1.0, 0.1065], ["Si", 0.8333, 0.3333, 0.1065], ["Si", 0.0, 0.6667, 0.1065], ["Si", 0.0, 0.1667, 0.1065], ["C", 0.1667, 0.6667, 0.1199], ["C", 0.3333, 0.0, 0.1199], ["C", 0.1667, 0.1667, 0.1199], ["C", 0.3333, 0.5, 0.1199], ["C", 0.5, 0.8333, 0.1199], ["C", 0.5, 0.3333, 0.1199], ["C", 0.6667, 0.6667, 0.1199], ["C", 0.8333, 0.0, 0.1199], ["C", 0.6667, 0.1667, 0.1199], ["C", 0.8333, 0.5, 0.1199], ["C", 0.0, 0.8333, 0.1199], ["C", 0.0, 0.3333, 0.1199], ["Si", 0.1667, 0.6667, 0.1598], ["Si", 0.3333, 0.0, 0.1598], ["Si", 0.1667, 0.1667, 0.1598], ["Si", 0.3333, 0.5, 0.1598], ["Si", 0.5, 0.8333, 0.1598], ["Si", 0.5, 0.3333, 0.1598], ["Si", 0.6667, 0.6667, 0.1598], ["Si", 0.8333, 0.0, 0.1598], ["Si", 0.6667, 0.1667, 0.1598], ["Si", 0.8333, 0.5, 0.1598], ["Si", 0.0, 0.8333, 0.1598], ["Si", 0.0, 0.3333, 0.1598], ["C", 1.0, 0.5, 0.173], ["C", 0.1667, 0.8333, 0.173], ["C", 0.0, 0.0, 0.173], ["C", 0.1667, 0.3333, 0.173], ["C", 0.3333, 0.6667, 0.173], ["C", 0.3333, 0.1667, 0.173], ["C", 0.5, 0.5, 0.173], ["C", 0.6667, 0.8333, 0.173], ["C", 0.5, 1.0, 0.173], ["C", 0.6667, 0.3333, 0.173], ["C", 0.8333, 0.6667, 0.173], ["C", 0.8333, 0.1667, 0.173], ["Si", 1.0, 0.5, 0.2131], ["Si", 0.1667, 0.8333, 0.2131], ["Si", 0.0, 0.0, 0.2131], ["Si", 0.1667, 0.3333, 0.2131], ["Si", 0.3333, 0.6667, 0.2131], ["Si", 0.3333, 0.1667, 0.2131], ["Si", 0.5, 0.5, 0.2131], ["Si", 0.6667, 0.8333, 0.2131], ["Si", 0.5, 1.0, 0.2131], ["Si", 0.6667, 0.3333, 0.2131], ["Si", 0.8333, 0.6667, 0.2131], ["Si", 0.8333, 0.1667, 0.2131], ["C", 0.1667, 0.6667, 0.2264], ["C", 0.3333, 0.0, 0.2264], ["C", 0.1667, 0.1667, 0.2264], ["C", 0.3333, 0.5, 0.2264], ["C", 0.5, 0.8333, 0.2264], ["C", 0.5, 0.3333, 0.2264], ["C", 0.6667, 0.6667, 0.2264], ["C", 0.8333, 0.0, 0.2264], ["C", 0.6667, 0.1667, 0.2264], ["C", 0.8333, 0.5, 0.2264], ["C", 0.0, 0.8333, 0.2264], ["C", 0.0, 0.3333, 0.2264], ["H", 0.1667, 0.6667, 0.2491], ["H", 0.3333, 0.0, 0.2491], ["H", 0.1667, 0.1667, 0.2491], ["H", 0.3333, 0.5, 0.2491], ["H", 0.5, 0.8333, 0.2491], ["H", 0.5, 0.3333, 0.2491], ["H", 0.6667, 0.6667, 0.2491], ["H", 0.8333, 0.0, 0.2491], ["H", 0.6667, 0.1667, 0.2491], ["H", 0.8333, 0.5, 0.2491], ["H", 0.0, 0.8333, 0.2491], ["H", 0.0, 0.3333, 0.2491], ["O", 0.9532, 0.2301, 0.8051], ["O", 0.0071, 0.5198, 0.6145], ["Si", 0.6121, 0.5921, 0.8161], ["O", 0.7308, 0.2337, 0.8281], ["O", 0.9201, 0.7658, 0.7042], ["Zn", 0.7606, 0.3242, 0.6779], ["Si", 0.3983, 0.3037, 0.8279], ["O", 0.032, 0.876, 0.9196], ["O", 0.9783, 0.6765, 0.6566], ["O", 0.0933, 0.6953, 0.763], ["Si", 0.8359, 0.0135, 0.9531], ["O", 0.0421, 0.6009, 0.7046], ["O", 0.3664, 0.9195, 0.9141], ["O", 0.273, 0.2292, 0.8504], ["Si", 0.0888, 0.504, 0.6851], ["Zn", 0.1904, 0.952, 0.896], ["Si", 0.8741, 0.8569, 0.8441], ["Si", 0.2938, 0.3803, 0.6842], ["O", 0.8316, 0.1591, 0.9663], ["O", 0.3554, 0.5022, 0.6592], ["O", 0.3359, 0.6433, 0.6127], ["O", 0.3563, 0.5725, 0.9204], ["O", 0.7269, 0.7438, 0.8281], ["O", 0.4147, 0.4194, 0.8893], ["O", 0.1318, 0.2332, 0.7386], ["O", 0.1622, 0.6911, 0.8369], ["Si", 0.8869, 0.7406, 0.9299], ["O", 0.9335, 0.0034, 0.7139], ["Zn", 0.4633, 0.2083, 0.9353], ["O", 0.299, 0.4959, 0.759], ["O", 0.6705, 0.7685, 0.7031], ["O", 0.6396, 0.1527, 0.6607], ["Zn", 0.6048, 0.7597, 0.7416], ["O", 0.6441, 0.6023, 0.7455], ["Si", 0.5732, 0.9275, 0.7915], ["O", 0.987, 0.9938, 0.6143], ["O", 0.8941, 0.5943, 0.9208], ["O", 0.5186, 0.0151, 0.6132], ["O", 0.6945, 0.8444, 0.6142], ["O", 0.1313, 0.2288, 0.8929], ["O", 0.1965, 0.3559, 0.6138], ["Si", 0.0673, 0.8297, 0.7731], ["O", 0.336, 0.6701, 0.9671], ["Zn", 0.7703, 0.2784, 0.9398], ["Si", 0.3414, 0.5278, 0.9527], ["Si", 0.977, 0.521, 0.7646], ["O", 0.4773, 0.2101, 0.8231], ["O", 0.1145, 0.97, 0.7515], ["O", 0.8246, 0.911, 0.8712], ["O", 0.2281, 0.5152, 0.8119], ["O", 0.5324, 0.0566, 0.8649], ["Si", 0.0896, 0.6571, 0.636], ["O", 0.4797, 0.5198, 0.9653], ["O", 0.7232, 0.9719, 0.8051], ["Zn", 0.9893, 0.2387, 0.91], ["Si", 0.8988, 0.0621, 0.8007], ["O", 0.2405, 0.9492, 0.8576], ["O", 0.0069, 0.4136, 0.8465], ["O", 0.5001, 0.6264, 0.7974], ["O", 0.3384, 0.1579, 0.9015], ["Si", 0.3356, 0.4891, 0.7924], ["O", 0.6044, 0.9192, 0.9016], ["O", 0.8264, 0.5014, 0.7511], ["O", 0.8489, 0.7043, 0.9641], ["O", 0.8354, 0.7068, 0.6143], ["Si", 0.4062, 0.565, 0.8881], ["Zn", 0.1756, 0.1561, 0.6376], ["Si", 0.012, 0.5514, 0.932], ["Si", 0.0303, 0.058, 0.7427], ["O", 0.9625, 0.9959, 0.8229], ["O", 0.3345, 0.3381, 0.7986], ["O", 0.1673, 0.8018, 0.6157], ["O", 0.6635, 0.3053, 0.6138], ["O", 0.849, 0.0409, 0.9202], ["O", 0.1948, 0.3816, 0.9642], ["O", 0.1788, 0.6128, 0.6586], ["Si", 0.1732, 0.5486, 0.8421], ["O", 0.5306, 0.8611, 0.7614], ["O", 0.4537, 0.949, 0.9642], ["O", 0.5614, 0.6966, 0.8795], ["O", 0.8552, 0.8783, 0.6612], ["O", 0.4925, 0.9893, 0.8097], ["O", 0.5192, 0.4667, 0.8382], ["Si", 0.2842, 0.2539, 0.8849], ["O", 0.9669, 0.7763, 0.8472], ["O", 0.7588, 0.4966, 0.6893], ["O", 0.6904, 0.8733, 0.9661], ["O", 0.1781, 0.6773, 0.9268], ["Si", 0.8406, 0.8572, 0.6955], ["O", 0.4844, 0.5053, 0.6126], ["Si", 0.838, 0.8501, 0.6279], ["O", 0.0289, 0.4207, 0.7477], ["Si", 0.3431, 0.5052, 0.6258], ["O", 0.3143, 0.1535, 0.6146], ["O", 0.9324, 0.4587, 0.7964], ["O", 0.891, 0.7552, 0.7736], ["Si", 0.9245, 0.6337, 0.6892], ["O", 0.6063, 0.1683, 0.9159], ["O", 0.9188, 0.036, 0.7679], ["Si", 0.134, 0.8281, 0.8369], ["Si", 0.53, 0.0173, 0.8989], ["O", 0.1826, 0.8353, 0.9656], ["O", 0.7479, 0.7532, 0.9182], ["O", 0.2814, 0.5593, 0.8669], ["Si", 0.7595, 0.5936, 0.7659], ["O", 0.6573, 0.3304, 0.9637], ["O", 0.9943, 0.5126, 0.9658], ["O", 0.9528, 0.3901, 0.9183], ["O", 0.1989, 0.4561, 0.7045], ["Si", 0.1614, 0.3962, 0.7393], ["Si", 0.9005, 0.3341, 0.8199], ["Si", 0.6989, 0.8378, 0.8956], ["O", 0.1761, 0.2262, 0.6731], ["Si", 0.656, 0.1575, 0.6277], ["O", 0.9793, 0.0186, 0.9666], ["Si", 0.3021, 0.8264, 0.9447], ["Si", 0.5573, 0.1255, 0.834], ["O", 0.3335, 0.1699, 0.9648], ["Zn", 0.6127, 0.5348, 0.7062], ["O", 0.4177, 0.3987, 0.7045], ["O", 0.6812, 0.5212, 0.7954], ["O", 0.8037, 0.1626, 0.614], ["O", 0.1442, 0.8804, 0.8034], ["O", 0.9523, 0.3589, 0.6758]]}, "structure_after_r2scan": {"lattice_angstrom": [[9.228, 5.328, 0.0], [-9.228, 5.328, 0.0], [0.0, 0.0, 47.267]], "sites_fractional": [["Si", 0.0003, 0.4994, 0.58], ["Si", 0.1689, 0.826, 0.5813], ["Si", 0.0003, 0.9989, 0.5788], ["Si", 0.1691, 0.3336, 0.5788], ["Si", 0.3347, 0.6618, 0.5785], ["Si", 0.3309, 0.1616, 0.5813], ["Si", 0.5004, 0.4976, 0.5783], ["Si", 0.6688, 0.8326, 0.5798], ["Si", 0.5005, 0.9988, 0.579], ["Si", 0.6648, 0.3273, 0.58], ["Si", 0.8331, 0.669, 0.5801], ["Si", 0.8287, 0.1638, 0.5797], ["C", 0.1679, 0.6631, 0.5662], ["C", 0.3314, 0.9952, 0.5674], ["C", 0.1657, 0.1652, 0.5668], ["C", 0.3339, 0.4973, 0.5647], ["C", 0.501, 0.8311, 0.5671], ["C", 0.4993, 0.3296, 0.5672], ["C", 0.6667, 0.6656, 0.5662], ["C", 0.8339, 0.9995, 0.5664], ["C", 0.6659, 0.1646, 0.5649], ["C", 0.8322, 0.4997, 0.568], ["C", 0.0036, 0.8323, 0.5672], ["C", 0.9992, 0.3314, 0.5677], ["Si", 0.167, 0.6662, 0.5265], ["Si", 0.3325, 0.9989, 0.527], ["Si", 0.1664, 0.1663, 0.5266], ["Si", 0.3332, 0.4994, 0.5257], ["Si", 0.5004, 0.8329, 0.5266], ["Si", 0.4998, 0.3322, 0.5269], ["Si", 0.6667, 0.6665, 0.5264], ["Si", 0.8332, 0.0001, 0.5264], ["Si", 0.6664, 0.1664, 0.526], ["Si", 0.8327, 0.5, 0.5271], ["Si", 0.0012, 0.8332, 0.5268], ["Si", 0.9997, 0.3329, 0.5269], ["C", 0.1667, 0.5, 0.5133], ["C", 0.3333, 0.8333, 0.5133], ["C", 0.1667, 1.0, 0.5133], ["C", 0.3333, 0.3333, 0.5133], ["C", 0.5, 0.6667, 0.5133], ["C", 0.5, 0.1667, 0.5133], ["C", 0.6667, 0.5, 0.5133], ["C", 0.8333, 0.8333, 0.5133], ["C", 0.6667, 1.0, 0.5133], ["C", 0.8333, 0.3333, 0.5133], ["C", 0.0, 0.6667, 0.5133], ["C", 0.0, 0.1667, 0.5133], ["Si", 0.1667, 0.5, 0.4732], ["Si", 0.3333, 0.8333, 0.4732], ["Si", 0.1667, 1.0, 0.4732], ["Si", 0.3333, 0.3333, 0.4732], ["Si", 0.5, 0.6667, 0.4732], ["Si", 0.5, 0.1667, 0.4732], ["Si", 0.6667, 0.5, 0.4732], ["Si", 0.8333, 0.8333, 0.4732], ["Si", 0.6667, 1.0, 0.4732], ["Si", 0.8333, 0.3333, 0.4732], ["Si", 0.0, 0.6667, 0.4732], ["Si", 0.0, 0.1667, 0.4732], ["C", 0.1667, 0.6667, 0.4599], ["C", 0.3333, 0.0, 0.4599], ["C", 0.1667, 0.1667, 0.4599], ["C", 0.3333, 0.5, 0.4599], ["C", 0.5, 0.8333, 0.4599], ["C", 0.5, 0.3333, 0.4599], ["C", 0.6667, 0.6667, 0.4599], ["C", 0.8333, 0.0, 0.4599], ["C", 0.6667, 0.1667, 0.4599], ["C", 0.8333, 0.5, 0.4599], ["C", 0.0, 0.8333, 0.4599], ["C", 0.0, 0.3333, 0.4599], ["Si", 0.1667, 0.6667, 0.42], ["Si", 0.3333, 0.0, 0.42], ["Si", 0.1667, 0.1667, 0.42], ["Si", 0.3333, 0.5, 0.42], ["Si", 0.5, 0.8333, 0.42], ["Si", 0.5, 0.3333, 0.42], ["Si", 0.6667, 0.6667, 0.42], ["Si", 0.8333, 0.0, 0.42], ["Si", 0.6667, 0.1667, 0.42], ["Si", 0.8333, 0.5, 0.42], ["Si", 0.0, 0.8333, 0.42], ["Si", 0.0, 0.3333, 0.42], ["C", 1.0, 0.5, 0.4068], ["C", 0.1667, 0.8333, 0.4068], ["C", 0.0, 0.0, 0.4068], ["C", 0.1667, 0.3333, 0.4068], ["C", 0.3333, 0.6667, 0.4068], ["C", 0.3333, 0.1667, 0.4068], ["C", 0.5, 0.5, 0.4068], ["C", 0.6667, 0.8333, 0.4068], ["C", 0.5, 1.0, 0.4068], ["C", 0.6667, 0.3333, 0.4068], ["C", 0.8333, 0.6667, 0.4068], ["C", 0.8333, 0.1667, 0.4068], ["Si", 1.0, 0.5, 0.3667], ["Si", 0.1667, 0.8333, 0.3667], ["Si", 0.0, 0.0, 0.3667], ["Si", 0.1667, 0.3333, 0.3667], ["Si", 0.3333, 0.6667, 0.3667], ["Si", 0.3333, 0.1667, 0.3667], ["Si", 0.5, 0.5, 0.3667], ["Si", 0.6667, 0.8333, 0.3667], ["Si", 0.5, 1.0, 0.3667], ["Si", 0.6667, 0.3333, 0.3667], ["Si", 0.8333, 0.6667, 0.3667], ["Si", 0.8333, 0.1667, 0.3667], ["C", 0.1667, 0.6667, 0.3534], ["C", 0.3333, 0.0, 0.3534], ["C", 0.1667, 0.1667, 0.3534], ["C", 0.3333, 0.5, 0.3534], ["C", 0.5, 0.8333, 0.3534], ["C", 0.5, 0.3333, 0.3534], ["C", 0.6667, 0.6667, 0.3534], ["C", 0.8333, 0.0, 0.3534], ["C", 0.6667, 0.1667, 0.3534], ["C", 0.8333, 0.5, 0.3534], ["C", 0.0, 0.8333, 0.3534], ["C", 0.0, 0.3333, 0.3534], ["H", 0.1667, 0.6667, 0.3307], ["H", 0.3333, 0.0, 0.3307], ["H", 0.1667, 0.1667, 0.3307], ["H", 0.3333, 0.5, 0.3307], ["H", 0.5, 0.8333, 0.3307], ["H", 0.5, 0.3333, 0.3307], ["H", 0.6667, 0.6667, 0.3307], ["H", 0.8333, 0.0, 0.3307], ["H", 0.6667, 0.1667, 0.3307], ["H", 0.8333, 0.5, 0.3307], ["H", 0.0, 0.8333, 0.3307], ["H", 0.0, 0.3333, 0.3307], ["Si", 0.9971, 0.5027, 0.0004], ["Si", 0.1691, 0.8367, 0.0001], ["Si", 1.0, 0.0052, 0.0008], ["Si", 0.1684, 0.3394, 0.9998], ["Si", 0.3336, 0.6698, 0.003], ["Si", 0.3336, 0.1689, 0.9986], ["Si", 0.4994, 0.5041, 0.0003], ["Si", 0.6699, 0.8393, 0.0006], ["Si", 0.4899, 0.9912, 0.9987], ["Si", 0.6629, 0.3326, 0.998], ["Si", 0.8358, 0.6728, 0.9984], ["Si", 0.8312, 0.1674, 0.0021], ["C", 0.1656, 0.668, 0.0138], ["C", 0.3327, 0.0023, 0.0135], ["C", 0.1677, 0.1716, 0.0125], ["C", 0.3332, 0.5029, 0.0144], ["C", 0.5011, 0.834, 0.0138], ["C", 0.5001, 0.3371, 0.0124], ["C", 0.6681, 0.6701, 0.0123], ["C", 0.8337, 0.0029, 0.0151], ["C", 0.6608, 0.1638, 0.012], ["C", 0.8303, 0.5021, 0.0123], ["C", 0.0022, 0.8374, 0.0125], ["C", 0.9998, 0.3362, 0.0129], ["Si", 0.1661, 0.6668, 0.0535], ["Si", 0.3334, 0.0007, 0.053], ["Si", 0.167, 0.1676, 0.0528], ["Si", 0.3332, 0.5001, 0.0538], ["Si", 0.5007, 0.8339, 0.0536], ["Si", 0.5003, 0.334, 0.0526], ["Si", 0.6671, 0.667, 0.0528], ["Si", 0.8332, 0.0002, 0.054], ["Si", 0.6645, 0.1655, 0.0526], ["Si", 0.8321, 0.5002, 0.0526], ["Si", 0.0007, 0.834, 0.0528], ["Si", 0.0002, 0.3337, 0.0532], ["C", 0.1667, 0.5, 0.0665], ["C", 0.3333, 0.8333, 0.0665], ["C", 0.1667, 1.0, 0.0665], ["C", 0.3333, 0.3333, 0.0665], ["C", 0.5, 0.6667, 0.0665], ["C", 0.5, 0.1667, 0.0665], ["C", 0.6667, 0.5, 0.0665], ["C", 0.8333, 0.8333, 0.0665], ["C", 0.6667, 1.0, 0.0665], ["C", 0.8333, 0.3333, 0.0665], ["C", 0.0, 0.6667, 0.0665], ["C", 0.0, 0.1667, 0.0665], ["Si", 0.1667, 0.5, 0.1065], ["Si", 0.3333, 0.8333, 0.1065], ["Si", 0.1667, 1.0, 0.1065], ["Si", 0.3333, 0.3333, 0.1065], ["Si", 0.5, 0.6667, 0.1065], ["Si", 0.5, 0.1667, 0.1065], ["Si", 0.6667, 0.5, 0.1065], ["Si", 0.8333, 0.8333, 0.1065], ["Si", 0.6667, 1.0, 0.1065], ["Si", 0.8333, 0.3333, 0.1065], ["Si", 0.0, 0.6667, 0.1065], ["Si", 0.0, 0.1667, 0.1065], ["C", 0.1667, 0.6667, 0.1199], ["C", 0.3333, 0.0, 0.1199], ["C", 0.1667, 0.1667, 0.1199], ["C", 0.3333, 0.5, 0.1199], ["C", 0.5, 0.8333, 0.1199], ["C", 0.5, 0.3333, 0.1199], ["C", 0.6667, 0.6667, 0.1199], ["C", 0.8333, 0.0, 0.1199], ["C", 0.6667, 0.1667, 0.1199], ["C", 0.8333, 0.5, 0.1199], ["C", 0.0, 0.8333, 0.1199], ["C", 0.0, 0.3333, 0.1199], ["Si", 0.1667, 0.6667, 0.1598], ["Si", 0.3333, 0.0, 0.1598], ["Si", 0.1667, 0.1667, 0.1598], ["Si", 0.3333, 0.5, 0.1598], ["Si", 0.5, 0.8333, 0.1598], ["Si", 0.5, 0.3333, 0.1598], ["Si", 0.6667, 0.6667, 0.1598], ["Si", 0.8333, 0.0, 0.1598], ["Si", 0.6667, 0.1667, 0.1598], ["Si", 0.8333, 0.5, 0.1598], ["Si", 0.0, 0.8333, 0.1598], ["Si", 0.0, 0.3333, 0.1598], ["C", 1.0, 0.5, 0.173], ["C", 0.1667, 0.8333, 0.173], ["C", 0.0, 0.0, 0.173], ["C", 0.1667, 0.3333, 0.173], ["C", 0.3333, 0.6667, 0.173], ["C", 0.3333, 0.1667, 0.173], ["C", 0.5, 0.5, 0.173], ["C", 0.6667, 0.8333, 0.173], ["C", 0.5, 1.0, 0.173], ["C", 0.6667, 0.3333, 0.173], ["C", 0.8333, 0.6667, 0.173], ["C", 0.8333, 0.1667, 0.173], ["Si", 1.0, 0.5, 0.2131], ["Si", 0.1667, 0.8333, 0.2131], ["Si", 0.0, 0.0, 0.2131], ["Si", 0.1667, 0.3333, 0.2131], ["Si", 0.3333, 0.6667, 0.2131], ["Si", 0.3333, 0.1667, 0.2131], ["Si", 0.5, 0.5, 0.2131], ["Si", 0.6667, 0.8333, 0.2131], ["Si", 0.5, 1.0, 0.2131], ["Si", 0.6667, 0.3333, 0.2131], ["Si", 0.8333, 0.6667, 0.2131], ["Si", 0.8333, 0.1667, 0.2131], ["C", 0.1667, 0.6667, 0.2264], ["C", 0.3333, 0.0, 0.2264], ["C", 0.1667, 0.1667, 0.2264], ["C", 0.3333, 0.5, 0.2264], ["C", 0.5, 0.8333, 0.2264], ["C", 0.5, 0.3333, 0.2264], ["C", 0.6667, 0.6667, 0.2264], ["C", 0.8333, 0.0, 0.2264], ["C", 0.6667, 0.1667, 0.2264], ["C", 0.8333, 0.5, 0.2264], ["C", 0.0, 0.8333, 0.2264], ["C", 0.0, 0.3333, 0.2264], ["H", 0.1667, 0.6667, 0.2491], ["H", 0.3333, 0.0, 0.2491], ["H", 0.1667, 0.1667, 0.2491], ["H", 0.3333, 0.5, 0.2491], ["H", 0.5, 0.8333, 0.2491], ["H", 0.5, 0.3333, 0.2491], ["H", 0.6667, 0.6667, 0.2491], ["H", 0.8333, 0.0, 0.2491], ["H", 0.6667, 0.1667, 0.2491], ["H", 0.8333, 0.5, 0.2491], ["H", 0.0, 0.8333, 0.2491], ["H", 0.0, 0.3333, 0.2491], ["O", 0.9414, 0.1898, 0.8055], ["O", 0.0075, 0.5118, 0.6146], ["Si", 0.6073, 0.5485, 0.8171], ["O", 0.7201, 0.1943, 0.8277], ["O", 0.9197, 0.7465, 0.7047], ["Zn", 0.7687, 0.3075, 0.6783], ["Si", 0.3913, 0.2598, 0.8285], ["O", 0.022, 0.8553, 0.9192], ["O", 0.9802, 0.6632, 0.6572], ["O", 0.0912, 0.6649, 0.7649], ["Si", 0.8364, 0.0103, 0.9531], ["O", 0.0459, 0.5849, 0.7052], ["O", 0.3676, 0.8921, 0.9153], ["O", 0.2698, 0.1882, 0.8517], ["Si", 0.0937, 0.4897, 0.6854], ["Zn", 0.1861, 0.9168, 0.8972], ["Si", 0.8677, 0.8202, 0.8447], ["Si", 0.2969, 0.3674, 0.6839], ["O", 0.8318, 0.1545, 0.967], ["O", 0.355, 0.4913, 0.6594], ["O", 0.3363, 0.6391, 0.6132], ["O", 0.3476, 0.5504, 0.9199], ["O", 0.7228, 0.6996, 0.8292], ["O", 0.4054, 0.3882, 0.89], ["O", 0.1313, 0.206, 0.7391], ["O", 0.1495, 0.6511, 0.8358], ["Si", 0.8787, 0.7206, 0.9304], ["O", 0.933, 0.9814, 0.7143], ["Zn", 0.4574, 0.1773, 0.937], ["O", 0.2987, 0.4628, 0.7599], ["O", 0.6696, 0.7434, 0.7036], ["O", 0.6393, 0.1427, 0.6606], ["Zn", 0.5959, 0.7245, 0.7416], ["O", 0.6435, 0.574, 0.7458], ["Si", 0.5597, 0.8781, 0.7928], ["O", 0.9858, 0.9891, 0.6149], ["O", 0.8847, 0.574, 0.9216], ["O", 0.5169, 0.0108, 0.6132], ["O", 0.695, 0.8398, 0.6146], ["O", 0.1243, 0.206, 0.8914], ["O", 0.1964, 0.3515, 0.6141], ["Si", 0.0644, 0.7999, 0.7743], ["O", 0.336, 0.6682, 0.9661], ["Zn", 0.7665, 0.2638, 0.9399], ["Si", 0.3382, 0.5189, 0.9527], ["Si", 0.9747, 0.4906, 0.7653], ["O", 0.4635, 0.1608, 0.8225], ["O", 0.1112, 0.9395, 0.7524], ["O", 0.8128, 0.8747, 0.8711], ["O", 0.2167, 0.4724, 0.8121], ["O", 0.5325, 0.0275, 0.8664], ["Si", 0.0919, 0.6478, 0.6361], ["O", 0.4786, 0.5185, 0.9657], ["O", 0.7147, 0.9263, 0.804], ["Zn", 0.995, 0.2318, 0.91], ["Si", 0.8903, 0.023, 0.8008], ["O", 0.2407, 0.9067, 0.8592], ["O", 0.9946, 0.3745, 0.8466], ["O", 0.492, 0.5837, 0.8], ["O", 0.3251, 0.1248, 0.9037], ["Si", 0.3287, 0.449, 0.7934], ["O", 0.6006, 0.8869, 0.9027], ["O", 0.8265, 0.4733, 0.7512], ["O", 0.8455, 0.6934, 0.9645], ["O", 0.8359, 0.7008, 0.6146], ["Si", 0.3925, 0.5308, 0.888], ["Zn", 0.1718, 0.1497, 0.6368], ["Si", 0.0064, 0.5358, 0.9325], ["Si", 0.0299, 0.0302, 0.743], ["O", 0.9535, 0.9578, 0.8232], ["O", 0.3261, 0.2974, 0.7998], ["O", 0.167, 0.7944, 0.6162], ["O", 0.6619, 0.3007, 0.6142], ["O", 0.8498, 0.0413, 0.9206], ["O", 0.1921, 0.3774, 0.9649], ["O", 0.1788, 0.5993, 0.6588], ["Si", 0.1602, 0.509, 0.8417], ["O", 0.5134, 0.8125, 0.7627], ["O", 0.4519, 0.9442, 0.965], ["O", 0.5467, 0.6612, 0.8781], ["O", 0.8523, 0.8621, 0.6616], ["O", 0.4841, 0.9391, 0.8125], ["O", 0.5191, 0.4194, 0.8389], ["Si", 0.2757, 0.2211, 0.8859], ["O", 0.9657, 0.7461, 0.8489], ["O", 0.7638, 0.4779, 0.69], ["O", 0.6911, 0.8694, 0.9661], ["O", 0.171, 0.6612, 0.9273], ["Si", 0.8393, 0.8366, 0.6957], ["O", 0.4857, 0.5028, 0.6128], ["Si", 0.8373, 0.843, 0.628], ["O", 0.0308, 0.3951, 0.7481], ["Si", 0.3435, 0.5003, 0.6259], ["O", 0.315, 0.1504, 0.6148], ["O", 0.9233, 0.42, 0.7964], ["O", 0.8879, 0.7229, 0.775], ["Si", 0.9278, 0.6169, 0.6895], ["O", 0.6028, 0.141, 0.917], ["O", 0.9173, 0.004, 0.7681], ["Si", 0.1304, 0.7934, 0.8378], ["Si", 0.5297, 0.9891, 0.9003], ["O", 0.182, 0.824, 0.9658], ["O", 0.7358, 0.7267, 0.9185], ["O", 0.2681, 0.5229, 0.8667], ["Si", 0.7572, 0.5627, 0.7662], ["O", 0.6545, 0.3182, 0.9637], ["O", 0.9898, 0.5003, 0.9663], ["O", 0.9502, 0.376, 0.9187], ["O", 0.2018, 0.4385, 0.7052], ["Si", 0.1622, 0.3697, 0.7394], ["Si", 0.8896, 0.2948, 0.8198], ["Si", 0.683, 0.7981, 0.8944], ["O", 0.1785, 0.2131, 0.6732], ["Si", 0.6548, 0.1523, 0.6275], ["O", 0.9787, 0.0138, 0.9667], ["Si", 0.301, 0.8057, 0.9465], ["Si", 0.5483, 0.0832, 0.8347], ["O", 0.3311, 0.1678, 0.9651], ["Zn", 0.6169, 0.5153, 0.7056], ["O", 0.42, 0.3861, 0.7045], ["O", 0.6758, 0.4833, 0.795], ["O", 0.803, 0.1586, 0.6141], ["O", 0.1406, 0.852, 0.8047], ["O", 0.9587, 0.3414, 0.677]]}, "definitions": "The barrier for holes is the channel's valence edge less the insulator's, and that for electrons is the insulator's conduction edge less the channel's. By our own rule, the glass's valence edge passes over one filled level for every 20 anions, which in oxides usually puts it 0.2 to 0.7 eV under the highest, and with nitrogen can put it further. Its conduction edge passes over up to as many empty levels that are spread over fewer than ten atoms.", "run_times": ["r²SCAN and HSE06 on the channel's crystal (8 atoms): 8 s on 16 vCPUs (Intel Xeon).", "melt, quench and vibrations of the glass with PET-MAD, 6 runs (112 atoms): 1,899 to 2,480 s each on 4 vCPUs (AMD EPYC).", "r²SCAN relaxation of the glass in the DFT code, 6 runs (112 atoms): 128 to 332 s each on 16 vCPUs (AMD EPYC).", "levels of the glass in the DFT code, once with HSE06 and twice with dielectric-dependent PBE0, 6 runs (112 atoms): 210 to 525 s each on 16 vCPUs (AMD EPYC, Intel Xeon).", "melt and quench of the insulator on the channel with PET-MAD, 10 runs (292 atoms): 626 to 8,616 s each on 16 vCPUs (AMD EPYC, Intel Xeon).", "r²SCAN relaxation of the stack in the DFT code, 10 runs (388 atoms): 151 to 370 s each on 16 vCPUs (AMD EPYC, Intel Xeon)."]}